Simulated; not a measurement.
{"step": "cyclo[C(CH3)(SiCl2)CHCHCHCH]* → (MeCp)* + SiCl2*", "abbreviations": {"MeCp": "methylcyclopentadienyl, C6H7"}, "face": "ScSi(010)", "about": "Part of a network of reactions for the thermal atomic layer deposition of ScSi on itself. The slab was cut from the crystal at rev-vdW-DF2's lattice (a = 3.975, b = 9.870, c = 3.658 Å), and is 7.6 Å thick, with its lowest 50% of atoms held and Sc and Si outermost. In rev-vdW-DF2 it had the lowest surface energy of 26 endings of 9 low-index faces that aren't polar, each in its smallest cell, at chemical potentials midway between those of the film's equilibria with its two neighbouring solids. In rev-vdW-DF2's tests of this slab with Cl, CO and an adatom, a finer k-mesh than the energies' moved an energy of adsorption by up to 0.01 eV (0.6%), a wider cell (where the site was the same) by 0.007 eV (0.3%), and more held layers by 0.02 eV (1.1%), where the percentages are of those energies' mean size. Its low work function can bring the program's warning of density in the vacuum, but 7.5 Å more vacuum moved the energies of HN(CH₃)₂, CH₃ and Br by at most 0.001 eV (0.1% of their binding).", "method": "Plane-wave PAW DFT in our DFT code. rev-vdW-DF2 made the structures and vibrations, from starts that learned potentials proposed, and r²SCAN+rVV10, optB88-vdW and RPBE are single points on those structures. optB88-vdW is close kin to rev-vdW-DF2, so their agreement shows little, and RPBE has no dispersion, so it binds large fragments too weakly. A star marks what is adsorbed. Each fragment is alone in its cell on a clean face, where a film that grows is crowded and rough. Energies are electronic, with no zero-point energy unless they say so. The slab is Sc32Si32, with its lowest 32 atoms held, in a cell of 1.16 nm² by 27.5 Å, with a dipole correction. Its k-mesh is 2×2 shifted for structures and 3×3 for energies, which are extrapolated from a Gaussian smearing of 0.2 eV. Each energy had a search for lower electronic states. rev-vdW-DF2's also tested for a magnet, and the other methods have spin only where it found one. Wavenumbers are with the slab held still, so by the reduced mass the stretch of a bond to one of its atoms is too low, by up to about half where that atom is much the lighter. Reactants and products are each at their lowest found, and apart, from runs that aren't among those timed here. Atoms count as bonded within 1.22 times the sum of their covalent radii plus 0.1 Å, and hollows of different stacking aren't told apart.", "search": "The learned potential PET-MAD began 18 scans and 40 guesses with the bonds half made, and refined the lowest, which it also tried at 24 other places. Another learned potential climbed from 32 copies of the lowest tops. A second search began from a low pose of cyclo[C(CH3)(SiCl2)CHCHCHCH]* that DFT had relaxed. DFT tried 2 of the lowest paths, and a lower one may exist. Moves between sites and conformers are taken to be faster than the step. One calculator jumped between all these structures, which is the likely cause of any warning on its trajectory's energy.", "known_errors": ["Against 15 barriers of small molecules on Ru, Rh, Ir and NiAl, derived from measurements (three are those of functionals that match molecular beams, one of them RPBE), the mean absolute error was 0.41 eV (46% of the mean size) in rev-vdW-DF2, 0.50 (55%) in r²SCAN+rVV10, 0.35 (39%) in optB88-vdW and 0.16 (18%) in RPBE. On average rev-vdW-DF2 put the 7 from the gas 0.56 eV (77%) too low, the 5 splittings on the surface 0.29 eV (31%) too low and the 3 recombinations 0.28 eV (22%) too high. In rev-vdW-DF2, 29 differences between them of over 0.2 eV (0.87 on average) were 58% off, and 86% had the right sign. So rev-vdW-DF2 missed our pass mark (0.2 eV and 25%, with differences under 50% off and 85% right in sign). RPBE met it. Trends between faces are barely tested. No measured case had a halogen, a precursor or a large ligand, or was on Mo or a silicide.", "A random 162 steps were searched again on PET-MAD alone, about three times as hard and from another seed. In rev-vdW-DF2 its top was over 0.1 eV lower (about 14% of a typical barrier) in 24, and that much higher in 11. Only 10 of the lower ones were converged saddles that lead to the products, and those were at most 0.5 eV lower.", "As a test of the program alone, VASP made r²SCAN+rVV10 single points on the same structures for 1099 steps of smaller fragments without spin. Its barriers differed from our DFT code's by a mean 0.004 eV (0.6% of their mean size), and by at most 0.03."], "outcome": "On the lowest proposed path DFT couldn't converge this step's saddle, so the barrier is only an estimate, which may be too high or too low. The top is no stationary point: DFT relaxed it with its reacting coordinates held where PET-MAD's path was highest, and with springs on any other bond within the adsorbate that was about to part. ", "reaction_energy_eV": {"rev-vdW-DF2": -1.64, "r²SCAN+rVV10": -1.61, "optB88-vdW": -1.62, "RPBE": -1.52, "range": "0.12 eV, 8% of their mean size (0.03 eV without RPBE)", "signs": "agree"}, "in_rev-vdW-DF2": {"apart": {"cyclo[C(CH3)(SiCl2)CHCHCHCH]*": "Si to 2 Sc; Cl to 1 Sc; C to 1 Sc (×2)", "(MeCp)*": "C to 1 Sc (×6)", "SiCl2*": "Cl to 2 Sc (×2); Si to 4 Sc and 1 Si"}, "at_the_top": {"bonds_to_the_slab_Å": {"Si6–Sc(s)": [2.74], "Cl7–Sc(s)": [2.7, 2.85], "Cl8–Sc(s)": [2.62]}, "own_bonds_Å": {"C1–C5": 1.54, "C5–Si6": 1.95, "Si6–Cl7": 2.37, "Si6–Cl8": 2.32, "C5–C9": 1.49, "C9–C11": 1.37, "C11–C13": 1.45, "C5–C15": 1.48, "C13–C15": 1.36}, "bader_charge_e": -1.04, "bader_charges_e": {"C1": 0.02, "C5": -0.56, "Si6": 1.12, "Cl7": -0.75, "Cl8": -0.74, "C9": -0.1, "C11": -0.04, "C13": -0.04, "C15": -0.05}, "work_function_eV": {"clean": 2.93, "with_it": 3.48}, "d_band_centre_of_the_bonded_atoms_when_clean_eV": 1.38, "largest_move_of_a_slab_atom_Å": 0.19, "wavenumbers_cm-1": "26 43 54 59 68 106 107 146 154 167 184 195 216 229 273 285 323 414 566 578 698 718 762 809 854 893 902 946 1005 1027 1052 1069 1159 1191 1279 1346 1377 1433 1434 1439 1533 2914 2979 3010 3095 3107 3117 3130", "structure_Å": "C1 0.00 0.00 4.35; H2 0.48 0.34 5.28; H3 0.75 0.07 3.54; H4 -0.28 -1.06 4.47; C5 -1.23 0.87 4.06; Si6 -1.72 0.39 2.24; Cl7 -3.83 1.47 2.22; Cl8 -2.65 -1.69 2.65; C9 -0.99 2.34 3.93; H10 -0.21 2.77 3.31; C11 -1.91 3.01 4.68; H12 -2.01 4.09 4.75; C13 -2.75 2.05 5.37; H14 -3.58 2.30 6.03; C15 -2.35 0.79 5.03; H16 -2.79 -0.15 5.37; Sc(s) -0.07 0.30 0.05; Sc(s) -5.34 0.33 0.09; Sc(s) -2.97 2.89 0.10; Sc(s) -2.50 -2.37 0.13"}}, "notes": ["Past the top further bonds part, to give (MeCp)* + 2 Cl* + Si*, so the path doesn't end at the equation's products, and any backward rate follows only from detailed balance.", "In RPBE the top lies below the reactants or the products, so the barrier is only the rise to the higher of those."], "run_times": ["a search for a fragment's poses with the learned potential PET-MAD (80 atoms): 1,009 s on 16 vCPUs (Intel Xeon).", "a search for a step's saddles with the learned potential PET-MAD, 2 runs (80 atoms): 1,663 to 4,010 s each on 16 vCPUs (AMD EPYC, Intel Xeon).", "rev-vdW-DF2 search for a saddle and its ends in our DFT code, with the learned potential PET-MAD choosing the steps (80 atoms): 5,284 s on 16 vCPUs (AMD EPYC).", "rev-vdW-DF2 relaxation of a slab in our DFT code (64 atoms): 66 s on 16 vCPUs (Intel Xeon).", "rev-vdW-DF2 single point on a slab in our DFT code, with a search for lower electronic states, 3 runs (64 to 80 atoms): 44 to 510 s each on 16 vCPUs (Intel Xeon).", "r²SCAN+rVV10 single point on a slab in our DFT code, with a search for lower electronic states, 2 runs (64 to 80 atoms): 132 to 309 s each on 16 vCPUs (AMD EPYC, Intel Xeon).", "optB88-vdW single point on a slab in our DFT code, with a search for lower electronic states, 2 runs (64 to 80 atoms): 57 to 104 s each on 16 vCPUs (Intel Xeon).", "RPBE single point on a slab in our DFT code, with a search for lower electronic states, 2 runs (64 to 80 atoms): 38 to 41 s each on 16 vCPUs (AMD EPYC).", "searches for saddles and their ends with a learned potential, and not DFT (80 atoms): 42 s on one shared H100.", "rev-vdW-DF2 force constants of an adsorbate by finite differences in our DFT code, 3 runs (80 atoms): 540 to 846 s each on 16 vCPUs (AMD EPYC, Intel Xeon)."]}